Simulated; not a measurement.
{"formula": "LaCrGa5", "space_group": "P4/mmm", "property": "orbital make-up of the electronic states", "method": {"name": "r²SCAN, with Löwdin's projections of the states", "program": "our DFT code", "known_error": "In our tests on 61 crystals, our DFT code and VASP agreed within 0.05 eV on a centre and 1 point on a share nine times in ten, but another choice of orbitals often changes a share by 10 to 60% of itself, and typically moves a centre by 0.1 eV, or by 0.3 for an early metal's d and 0.7 for a metal's p."}, "notes": ["Our DFT code projects the states on free atoms' orbitals, made orthogonal by Löwdin's method, and our own script averages over energy, so counts and shares are approximate.", "A shell's centre is the mean energy of the middle 80% of its filled states, over all its element's atoms, and its marks are the means around their 10% and 90% points. Its count includes its share of the bonds, so a formally empty shell has one too.", "Energies are from the Fermi level, and states are counted down to −12 eV, or −17 for La 5d, Cr 3d, Ga 4s and Ga 4p. A shell may have gaps between its marks, so its centre is a mean and needn't be a level. Weight in a distant band can pull a mark far out, and the centre too.", "Densities of states are of both spins, and are converged to about 5%, except beside narrow peaks and in dips. Those at the Fermi level are averaged over about 0.1 eV, so beside a steep edge they take in its tail.", "The rest of the states lies in shells that aren't named, such as most elements' outer s, or in no orbital, as between the atoms. Most metals' empty p shells aren't projected on, so their neighbours' counts and shares take in part of that weight.", "The d shell of La is wide enough to take in part of the neighbours' states, so its weight in the filled states and at the Fermi level can be too high.", "The f shell of La is empty in the free atom, so its count is mixed in from other states, and its weight in the filled states and at the Fermi level depends much on the projection.", "The remaining notes are on the crystal's structure and ground state.", "r²SCAN puts the magnetic metals Cr, Fe and Co too low in energy beside many of their compounds, so one that has been made can seem unstable, most of all where that element is among its competing phases.", "r²SCAN can give a metal moments that are too large, or that the real one lacks, and can choose the wrong order."], "caution": "The crystal's structure or ground state is in some doubt; see the notes after the results.", "structure": {"cell": {"a": 4.455, "c": 7.091}, "sites": [["La", "1a", 0, 0, 0], ["Cr", "1b", 0, 0, 0.5], ["Ga", "1c", 0.5, 0.5, 0], ["Ga", "4i", 0, 0.5, 0.3114]], "relaxed_in": "r²SCAN", "starting_structure": "a guess, made by putting other elements into a known structure and scaling its cell"}, "values": {"filled_shells": {"La 5d": {"electrons_per_atom": 2.6, "centre_eV": -2.63, "lower_mark_eV": -6.5, "upper_mark_eV": -0.6}, "La 4f": {"electrons_per_atom": 0.2, "centre_eV": -1.45, "lower_mark_eV": -4.5, "upper_mark_eV": -0.2}, "Cr 3d": {"electrons_per_atom": 5.1, "centre_eV": -2.0, "lower_mark_eV": -4.2, "upper_mark_eV": -0.8}, "Ga 4s": {"electrons_per_atom": 1.2, "centre_eV": -5.97, "lower_mark_eV": -8.6, "upper_mark_eV": -2.7}, "Ga 4p": {"electrons_per_atom": 1.9, "centre_eV": -2.95, "lower_mark_eV": -8.4, "upper_mark_eV": -0.7}}, "states_at_the_fermi_level_per_eV_per_atom": 0.33, "mean_states_per_eV_per_atom_in_ranges_from_the_fermi_level": {"−1.5 to 0 eV": 0.6, "−0.3 to 0 eV": 0.33, "0 to 0.3 eV": 0.36, "0 to 1.5 eV": 0.5}, "shares_at_the_fermi_level_percent": {"Ga 4p": 51, "Cr 3d": 21, "La 5d": 11, "Ga 4s": 10, "La 4f": 4, "the rest": 3}, "states_at_the_fermi_level_per_eV_per_atom_of_its_element": {"La 5d": 0.26, "La 4f": 0.1, "Cr 3d": 0.48, "Ga 4s": 0.045, "Ga 4p": 0.23}}, "ground_state": {"method": "r²SCAN", "program": "our DFT code", "energy_above_hull_meV_per_atom": 132, "magnetic_order": "antiferromagnetic", "kind_of_order_is_decided_in_this_method": false}, "notes_on_the_results": {"notes": ["Within 1.5 eV of the Fermi level the density of states, per eV and atom and averaged over about 0.1 eV, is highest (1.12) at −1.40 eV. It stays above half of that from −2.63 to −0.93 eV, which reaches beyond those 1.5 eV. Within 1.5 eV of the Fermi level it is lowest (0.31) at the upper end of that range.", "The remaining notes are on the crystal's structure and ground state.", "The magnetic order is undecided, since the lowest states are too close to rank with confidence."]}, "run_times": {"this_property": ["Our DFT code, r²SCAN single point with density of states (14 atoms, 192 k-points, 1,125-point k-mesh for the density of states, spin-polarised): 33 s on 16 vCPUs (AMD EPYC)."]}}